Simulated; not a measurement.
{"formula": "AgPd(IO3)3", "space_group": "P-1", "property": "the gap in a hybrid made for molecules, with unscreened exchange at long range", "method": {"name": "a long-range corrected hybrid, starting from the crystal as relaxed in r²SCAN", "program": "dft", "settings": {"hybrid": "CAM-B3LYP"}, "run_in": "CAM-B3LYP", "as_run": ["The DFT code calculated the crystal as relaxed in r²SCAN, with no atom moved, in CAM-B3LYP, which has 19% exact exchange at short range and 65% at long range, with parameters fitted to molecules."], "in_general": "CAM-B3LYP (Yanai et al., 2004) and LC-ωPBE (Vydrov and Scuseria, 2006) lack a crystal's screening. Spin–orbit coupling and zero-point motion are left out. Allowing for those, in our tests CAM-B3LYP's gaps were 1 to 3 eV too wide in semiconductors and main-group oxides, and LC-ωPBE's 4 to 5, reaching 5 and 7 with partly filled d shells. CAM-B3LYP was within about 1 eV in alkali halides and alkaline-earth fluorides. The DFT code gives the levels and the moments. Our own scripts find the band edges, taking levels between the k-mesh's points from a like hybrid of shorter range."}, "notes": ["The DFT code calculated the crystal as relaxed in r²SCAN, with no atom moved, in CAM-B3LYP, which has 19% exact exchange at short range and 65% at long range, with parameters fitted to molecules."], "values": {"band_gap_by_CAM-B3LYP_in_eV": 6.56}, "structure": {"cell": {"a": 7.385, "b": 8.078, "c": 8.519, "alpha": 63.18, "beta": 76.7, "gamma": 82.74}, "sites": [["Ag", "2i", 0.3085, 0.164, 0.1635], ["Pd", "1a", 0, 0, 0], ["Pd", "1b", 0, 0, 0.5], ["I", "2i", 0.2588, 0.6448, 0.7632], ["I", "2i", 0.2815, 0.2054, 0.5992], ["I", "2i", 0.3045, 0.7114, 0.2145], ["O", "2i", 0.0817, 0.2222, 0.7703], ["O", "2i", 0.107, 0.861, 0.7236], ["O", "2i", 0.137, 0.2272, 0.438], ["O", "2i", 0.2198, 0.56, 0.0018], ["O", "2i", 0.2724, 0.9329, 0.014], ["O", "2i", 0.3253, 0.4466, 0.5065], ["O", "2i", 0.3319, 0.828, 0.3469], ["O", "2i", 0.4512, 0.3282, 0.8649], ["O", "2i", 0.4781, 0.764, 0.6874]], "relaxed_in": "r²SCAN", "starting_structure": "a measured one from the Crystallography Open Database"}, "notes_on_the_results": {"notes": ["Band gap (CAM-B3LYP): 6.56 eV, indirect, from the zone-boundary point k = (0, 0.5, 0) to the zone-boundary point k = (0.5, 0, 0). The least direct gap is 6.62 eV, at the zone-boundary point k = (0.5, 0, 0). r²SCAN's own gap is 1.87 eV, from the zone-boundary point k = (0, 0.5, 0) to the zone-boundary point k = (0.5, 0, 0.5), and its least direct gap is 1.93 eV. Here k is in the reciprocal axes of the conventional cell."]}, "run_times": {"this_calculation": ["CAM-B3LYP single point (28 atoms, 3×3×3 k-mesh): 2.1 min on 32 vCPUs (AMD EPYC).", "The DFT code, double-range-separated hybrid single point with band energies (28 atoms, 3×3×3 k-mesh, bands at 8 k-points): 4.4 min on 32 vCPUs (AMD EPYC).", "Together these used 3.5 vCPU-hours."]}}